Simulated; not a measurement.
{"formula": "Ni2MnTe6", "space_group": "C2/m", "property": "plasma frequency and Fermi velocity", "method": {"name": "r²SCAN+rVV10", "program": "The DFT code and BoltzTraP2 26.3.1", "known_error": "In our tests on 28 metals, its plasma frequencies missed the measured ones by 13% in the median and were mostly too high, most of all in the magnets Fe and FeSn, at 1.7 and 2.6 times the measured."}, "notes": ["BoltzTraP2 interpolated the bands from 2625 irreducible k-points. The sums over the Fermi surface are at 300 K, without spin–orbit coupling. The plasma frequency is Drude's, unscreened. All electrons are taken to have one mean free path λ, which isn't calculated. Correlations that make electrons heavier are left out.", "These are the figures of the magnetic order that is given, and can change much with that order.", "The remaining notes are on the crystal's structure and ground state.", "r²SCAN+rVV10 can give a metal moments that are too large, or that the real one lacks, and can choose the wrong order."], "caution": "The crystal's structure or ground state is in some doubt; see the notes after the results.", "values": {"plasma_frequency_eV": 3.22, "rms_fermi_velocity_1e5_m_per_s": 4.38, "resistivity_times_mean_free_path_1e-16_ohm_m2": 22.6, "lowest_plasma_frequency_eV": 2.56, "highest_plasma_frequency_eV": 3.8, "resistivity_times_mean_free_path_along_best_axis_1e-16_ohm_m2": 17.0, "resistivity_times_mean_free_path_along_worst_axis_1e-16_ohm_m2": 32.5}, "structure": {"cell": {"a": 12.096, "b": 3.794, "c": 10.676, "beta": 114.11}, "sites": [["Ni", "4i", 0.333, 0, 0.6653], ["Mn", "2a", 0, 0, 0], ["Te", "4i", 0.009, 0, 0.257], ["Te", "4i", 0.3213, 0, 0.4214], ["Te", "4i", 0.3268, 0, 0.9042]], "relaxed_in": "r²SCAN+rVV10", "starting_structure": "a calculated one from the Alexandria database"}, "ground_state": {"method": "r²SCAN+rVV10", "program": "dft", "energy_above_hull_meV_per_atom": 37, "magnetic_order": "antiferromagnetic", "kind_of_order_is_decided_in_this_method": false}, "notes_on_the_results": {"notes": ["The plasma frequency is 3.80 eV along b, 3.17 normal to the ab plane and 2.56 along a, with a root mean square of 3.22. On their own k-mesh, these sums have 0.51 states per eV and atom at the Fermi level.", "The resistivity times λ is 17.0 × 10⁻¹⁶ Ω m² along b, 23.1 normal to the ab plane and 32.5 along a, with a harmonic mean of 22.6.", "The remaining notes are on the crystal's structure and ground state.", "Started from a learned potential's guess instead, DFT relaxes the crystal into another form, with space group C2/m and 24.02 Å³ per atom, which is 7 meV per atom lower, and which the energy above the hull doesn't count.", "The magnetic order is undecided, since the lowest states are too close to rank with confidence."]}, "run_times": {"this_property": ["r²SCAN+rVV10 single point with band energies, 17 runs (18 atoms, 320 k-points, spin-polarised): from 73 s (bands at 52 k-points) to 4.6 min (bands at 375 k-points) on 16 vCPUs, summing to 52 min.", "BoltzTraP2, band interpolation and Boltzmann transport, 5 runs (18 atoms): from 4 s (24 bands, 360 irreducible k-points) to 42 s (26 bands, 2,625 irreducible k-points) on 4 vCPUs (AMD EPYC), summing to 68 s.", "Together these used 14 vCPU-hours."]}}